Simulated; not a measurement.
{"formula": "Ca8Au3As2", "space_group": "Cmmm", "property": "Mössbauer parameters", "of": {"nucleus": "197Au"}, "method": {"name": "r²SCAN", "program": "dft", "known_error": "Those of linear gold(I) were 11 to 38% too small, and those of square-planar gold(III) up to 1.9 mm/s off, most of all where the measured one is near zero."}, "notes": ["Spin–orbit coupling is left out, which can move the gradients at and beside Au. In our tests it moved some heavy elements' by next to nothing, and Bi's in Bi₂Se₃ by over half.", "The line was fitted to shifts from −1.47 to +2.45 mm/s, so one outside that range may be further off."], "values": {"sites": {"Au1": {"isomer_shift_mm_per_s": null, "quadrupole_splitting_mm_per_s": 3.13, "Vzz_1e21_V_per_m2": 29.4, "asymmetry": 0.13, "Vzz_axis": "along b"}, "Au2": {"isomer_shift_mm_per_s": null, "quadrupole_splitting_mm_per_s": -2.81, "Vzz_1e21_V_per_m2": -26.3, "asymmetry": 0.21, "Vzz_axis": "along b"}}}, "structure": {"cell": {"a": 10.021, "b": 14.602, "c": 4.968}, "sites": [["Ca", "4i", 0, 0.124, 0], ["Ca", "4i", 0, 0.374, 0], ["Ca", "8q", 0.2488, 0.3747, 0.5], ["Au", "2c", 0.5, 0, 0.5], ["Au", "4g", 0.2497, 0, 0], ["As", "4j", 0, 0.2454, 0.5]], "relaxed_in": "r²SCAN", "starting_structure": "a calculated one from the Alexandria database"}, "ground_state": {"method": "r²SCAN", "program": "dft", "energy_above_hull_meV_per_atom": 77, "magnetic_order": "none"}, "notes_on_the_results": {"notes": ["The parameters are for atoms at rest. Velocities are for the γ ray of 77.3 keV. The splitting has the sign of eQVzz, for the ground level's tabulated quadrupole moment Q of +547 mb (Stone, IAEA, INDC(NDS)-0833, 2021). A site's number counts its element's sites in the structure's order.", "At Au1 the isomer shift comes out as +6.94 mm/s.", "At Au2 the isomer shift comes out as +6.36 mm/s.", "By Löwdin's projections in the DFT code, Au1's d orbitals hold 9.69 electrons, and dxy + dx²−y² − (dxz + dyz)/2 − dz² is −0.02, with z along the axis of Vzz; Au2's d orbitals hold 9.66 electrons, and dxy + dx²−y² − (dxz + dyz)/2 − dz² is +0.01, with z along the axis of Vzz. These counts move charge from anions to cations, so they compare only between sites with like neighbours, and to about 0.03 electron. A positive imbalance makes Vzz more positive, but uneven p orbitals, which aren't counted, often outweigh it.", "The isomer shift is against a source in Pt, from the density at the nucleus by a straight line that is fitted to the measured shifts of 12 sites. It misses those by nearly a fifth of their range, so the shift isn't given as a value."]}, "run_times": {"this_property": ["r²SCAN single point with electric field gradients (13 atoms, 540 k-points): 2.7 min on 4 vCPUs (Intel Xeon).", "r²SCAN single point with electric field gradients on a coarser k-mesh as a check (13 atoms, 250 k-points): 33 s on 4 vCPUs (Intel Xeon).", "r²SCAN single point (13 atoms, 250 k-points): 16 s on 16 vCPUs (AMD EPYC).", "Together these used 17 vCPU-minutes."]}}